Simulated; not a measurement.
{"step": "Cu(hfac)(vtms)* → Cu(vtms)* + hfac*", "covered_by": "hfac*, 3 in the cell, or 1.6 a nm²", "abbreviations": {"vtms": "vinyltrimethylsilane, SiC5H12", "hfac": "hexafluoroacetylacetonate, C5HO2F6"}, "face": "θ-CuAl₂(001)", "about": "Part of a network of reactions for the thermal atomic layer deposition of CuAl2 on itself. The slab was cut from the crystal at rev-vdW-DF2's lattice (a = 6.044, c = 4.870 Å), and is 7.1 Å thick, with its lowest 55% of atoms held and Al outermost. In rev-vdW-DF2 it had the lowest surface energy of 29 endings of 9 low-index faces that aren't polar, each in its smallest cell, at chemical potentials midway between those of the film's equilibria with its two neighbouring solids. In rev-vdW-DF2's tests of this slab with Cl, CO and an adatom, a finer k-mesh than the energies' moved an energy of adsorption by up to 0.07 eV (5.8%), a wider cell (where the site was the same) by 0.02 eV (1.8%), and more held layers by 0.10 eV (8.0%), where the percentages are of those energies' mean size. The film is taken to be this form of the crystal, though it may grow in another, or be amorphous.", "method": "Plane-wave PAW DFT in our DFT code. rev-vdW-DF2 made the structures and vibrations, from starts that learned potentials proposed, and r²SCAN+rVV10, optB88-vdW and RPBE are single points on those structures. optB88-vdW is close kin to rev-vdW-DF2, so their agreement shows little. RPBE has no dispersion, so it binds large fragments too weakly, to the slab and to each other. A star marks what is adsorbed. Energies are electronic, with no zero-point energy unless they say so. PET-MAD ran with D3 dispersion. The slab is Al80Cu30, with its lowest 60 atoms held, in a cell of 1.83 nm² by 27.5 Å, with a dipole correction. Its k-mesh is 2×2 shifted for structures and 3×3 for energies, which are extrapolated from a Gaussian smearing of 0.2 eV. Each energy had a search for lower electronic states. rev-vdW-DF2's also tested for a magnet, and the other methods have spin only where it found one. In a bond or a structure the slab's atoms are marked (s) and the layer's (l), and z is from the slab's highest atom under the layer alone. Atoms count as bonded within 1.22 times the sum of their covalent radii plus 0.1 Å, and hollows of different stacking aren't told apart. Wavenumbers are with the slab held still, so by the reduced mass the stretch of a bond to one of its atoms is too low, by up to about half where that atom is much the lighter. The layer is held still too, so the stretch of a heavy atom's bond to one of its light atoms can be several times too low. The layer's copies are spectators, and whatever the equation names is added to them. Every structure has that same count, which stay whole on the slab but are arranged anew, and its energy is taken against the layer alone, as its own search arranged it, which needn't be the lowest way. What is added can squeeze the spectators into the rest of a small cell, which can cost more than on a wide face at this coverage. Only a metal atom that is added, bare or in a complex, may bond to spectators, and not if one of its ligands is their like. Any other bond to one counts as another species, and so as another step. Whether such a layer would form, or last at a process's temperature, isn't tested here. Each reactant and product is at its lowest found, in a cell of its own with the whole layer. But Cu(hfac)(vtms)* was sought by landing the free molecule, so a lower form may lie behind a barrier. A path may pass through such a form, and the values still count from the given one.", "the_layer_alone_in_rev-vdW-DF2": {"copies_by_their_bonds": {"C to 1 Al; O to 1 Al; O to 2 Al": 1, "C to 1 Al; O to 2 Al (×2)": 1, "C to 1 Al (×2); C to 2 Al; O to 2 Al (×2)": 1}, "it_rebuilds_the_face": "It moves atoms of the slab by up to about 1.0 Å."}, "search": "The learned potential PET-MAD began 32 scans, tried tops in 64 further arrangements of the spectators, and refined the lowest. DFT tried 3 of its lowest paths, and a lower one may exist. Moves between sites, of the spectators too, are taken to be faster than the step.", "known_errors": ["Against 15 barriers of small molecules on Ru, Rh, Ir and NiAl, derived from measurements (three are those of functionals that match molecular beams, one of them RPBE), the mean absolute error was 0.41 eV (46% of the mean size) in rev-vdW-DF2, 0.50 (55%) in r²SCAN+rVV10, 0.35 (39%) in optB88-vdW and 0.16 (18%) in RPBE. On average rev-vdW-DF2 put the 7 from the gas 0.56 eV (77%) too low, the 5 splittings on the surface 0.29 eV (31%) too low and the 3 recombinations 0.28 eV (22%) too high. In rev-vdW-DF2, 29 differences between them of over 0.2 eV (0.87 on average) were 58% off, and 86% had the right sign. So rev-vdW-DF2 missed our pass mark (0.2 eV and 25%, with differences under 50% off and 85% right in sign). RPBE met it. Trends between faces are barely tested. No measured case had a halogen, a precursor or a large ligand, or was on Mo or a silicide.", "In all 26 whole reactions that were checked against tabulated enthalpies (of metal halides, carbonyls and RuO₄), all four methods put the way from the gaseous precursor to the film too far uphill, by a mean 1.6 to 1.9 eV a molecule (47% to 57% of the mean size). Their spread doesn't show this error, and how it's shared among the steps is unknown.", "That check is of clean faces. Among spectators only two values were checked, water's binding among O on Ru and CO's barrier to burning among O on Rh (with 0.44 of a layer, against the measured 0.5), and the mean absolute error was 0.18 eV (20% of the mean size) in rev-vdW-DF2, 0.33 (37%) in r²SCAN+rVV10, 0.18 (21%) in optB88-vdW and 0.27 (30%) in RPBE. These are too few for a pass.", "A lower arrangement may exist. A fragment that is no step's reactant has seldom had such a start.", "Of 161 random states and tops on covered faces, a search twice as long from another seed found one lower by over 0.1 eV for 29 (18%), by 1.12 eV at most, and only a higher one for 25. It found one for 1 of the 2 that had none.", "In 14 random cases with no spin in the narrower cells, VASP's r²SCAN+rVV10 gave the saddles' heights over their two ends within 0.008 eV of this program's on average (1.0% of their mean size), and 0.04 eV at worst."], "outcome": "The top is a saddle that was converged on DFT's forces, with a negative curvature along its mode. DFT relaxations from its two sides gave the structures before and after it. Those could stop at 0.05 eV/Å, so either may be a shelf and no true minimum.", "top_above_the_reactants_eV": {"covered": {"rev-vdW-DF2": 1.0, "r²SCAN+rVV10": 1.11, "optB88-vdW": 0.99, "RPBE": 0.93, "range": "0.18 eV, 18% of their mean size (0.12 eV without RPBE)"}, "clean": {"rev-vdW-DF2": 0.12, "r²SCAN+rVV10": 0.23, "optB88-vdW": 0.09, "RPBE": 0.09}}, "top_above_the_free_molecule_eV": {"covered": {"rev-vdW-DF2": -1.5, "r²SCAN+rVV10": -1.79, "optB88-vdW": -1.99, "RPBE": 1.32, "range": "3.31 eV, 201% of their mean size (0.49 eV without RPBE)", "signs": "differ, but only by RPBE's"}, "clean": {"rev-vdW-DF2": -3.23, "r²SCAN+rVV10": -3.32, "optB88-vdW": -3.6, "RPBE": -1.15}}, "rise_of_the_top_from_the_clean_face_eV": {"rev-vdW-DF2": 1.73, "r²SCAN+rVV10": 1.52, "optB88-vdW": 1.6, "RPBE": 2.47, "range": "0.95 eV, 52% of their mean size (0.21 eV without RPBE)", "signs": "agree"}, "entrance": "PET-MAD pressed the molecule through the layer onto the slab and lifted it off in several ways, and DFT relaxed only the highest point of the lowest one or two, with the height of its centre held and springs that keep its bonds from stretching far, which can raise it. A point whose layer then moved by over 0.8 Å is passed over, so the easiest way in may be lower. It lay 5.6 Å from the slab, and at -0.18 eV against the free molecule in rev-vdW-DF2. So no clear barrier over the gas was seen, but the potential may hide one further in. The layer moved by up to 0.3 Å in that relaxation, so a point further in may lie higher.", "rates": {"about": "By transition-state theory, at kT/h over the highest in free energy of the top and the two sides, with no tunnelling, diffusion or count of equivalent paths. Where two fragments meet, a constant is per site, and is to be multiplied by both coverages. The adsorbate's atoms vibrate harmonically on a rigid slab, with imaginary modes and those under 50 cm⁻¹ raised to that, which understates the entropy of what is loosely bound. They leave out the layer's own vibrations and the entropy of its arrangements. The products apart have no energy here, so no rise to them is counted.", "°C": [200, 300, 400], "forward": {"rev-vdW-DF2_zero_point_change_to_the_top_eV": -0.02, "rev-vdW-DF2_prefactor_over_the_top_at_300_°C_per_s": "1.1e+13", "log10_rate_constant_per_s": {"rev-vdW-DF2": [2.5, 4.4, 5.7], "r²SCAN+rVV10": [1.4, 3.5, 4.9], "optB88-vdW": [2.7, 4.5, 5.8], "RPBE": [3.3, 5.0, 6.3], "range": [1.9, 1.5, 1.4], "range_without_RPBE": [1.3, 1.0, 0.9]}}, "from_the_gas": {"about": "Of an ideal gas that is trapped at every collision, and then either leaves or takes this step, on 15 sites a nm². It assumes a free way to where the path begins, which may be a ready hole in the layer, so the real chance may be orders of magnitude lower.", "collisions_per_site_and_s_at_10_Pa": [4200.0, 3800.0, 3500.0], "log10_chance_per_collision_if_the_way_in_is_free": {"rev-vdW-DF2": [0.0, 0.0, 0.0], "r²SCAN+rVV10": [0.0, 0.0, 0.0], "optB88-vdW": [0.0, 0.0, 0.0], "RPBE": [-21.6, -19.0, -17.1], "range": [21.6, 19.0, 17.1], "range_without_RPBE": [0.0, 0.0, 0.0]}}}, "in_rev-vdW-DF2": {"apart": {"Cu(hfac)(vtms)*": "Cu to 2 Al; O to 1 Al (×2); C to 1 Al"}, "along_the_path": {"before": {"eV_against_the_top_on_the_structures_mesh": -0.76, "parting_Cu1–O20_Å": 2.11, "bonded": "Cu to 3 Al; O to 1 Al (×2); C to 1 Al"}, "top": {"eV_against_the_top_on_the_structures_mesh": 0.0, "parting_Cu1–O20_Å": 2.44, "bonded": "Cu to 2 Al; O to 1 Al (×2); C to 1 Al"}, "after": {"eV_against_the_top_on_the_structures_mesh": -0.34, "parting_Cu1–O20_Å": 3.08, "bonded": "Cu to 4 Al and 1 Cu; O to 1 Al (×2); C to 1 Al"}}, "at_the_top": {"bonds_to_the_slab_Å": {"Cu1–Al(s)": [2.38, 2.8], "O20–Al(s)": [1.78], "C21–Al(s)": [2.16], "O25–Al(s)": [1.79]}, "own_bonds_Å": {"Cu1–C2": 2.09, "C2–C5": 1.37, "C5–Si7": 1.9, "Si7–C8": 1.87, "Si7–C12": 1.89, "Si7–C16": 1.87, "O20–C21": 1.42, "C21–C22": 1.47, "C22–C24": 1.37, "C24–O25": 1.33, "C24–C26": 1.52, "C26–F27": 1.36, "C26–F28": 1.36, "C26–F29": 1.35, "C21–C30": 1.52, "C30–F31": 1.36, "C30–F32": 1.36, "C30–F33": 1.37}, "bader_charge_e": -2.29, "bader_charges_e": {"Cu1": -0.0, "C2": -0.15, "C5": -0.69, "Si7": 2.79, "C8": -0.71, "C12": -0.69, "C16": -0.71, "O20": -1.3, "C21": 0.05, "C22": -0.06, "C24": 0.57, "O25": -1.36, "C26": 1.72, "F27": -0.62, "F28": -0.64, "F29": -0.63, "C30": 1.68, "F31": -0.62, "F32": -0.64, "F33": -0.66}, "work_function_eV": {"the_layer_alone": 5.11, "with_it": 4.69}, "wavenumbers_cm-1": "46i 39 42 46 54 59 66 68 74 78 90 94 101 107 118 135 139 144 156 166 167 180 194 211 217 234 238 256 285 297 307 317 333 356 363 387 463 484 493 520 555 570 584 601 609 629 651 673 681 688 693 722 745 762 776 838 842 846 848 859 943 944 957 1015 1037 1042 1051 1076 1107 1149 1168 1234 1235 1244 1249 1256 1353 1357 1402 1405 1408 1414 1416 1424 1510 1556 2938 2948 2952 3008 3011 3012 3016 3020 3037 3044 3056 3097 3101", "to_the_nearest_spectators_Å": ["H4–F(l) 2.38", "F32–F(l) 2.72", "Si7–F(l) 3.28"], "structure_Å": "Cu1 0.00 0.00 1.15; C2 0.46 -0.92 2.97; H3 0.11 -1.85 2.49; H4 1.52 -0.89 3.21; C5 -0.41 -0.02 3.52; H6 -1.48 -0.18 3.33; Si7 0.09 1.07 4.99; C8 1.59 2.13 4.59; H9 2.49 1.51 4.50; H10 1.76 2.87 5.38; H11 1.45 2.68 3.64; C12 0.57 -0.18 6.32; H13 -0.27 -0.85 6.57; H14 0.88 0.34 7.24; H15 1.41 -0.81 5.99; C16 -1.36 2.06 5.63; H17 -2.24 1.42 5.77; H18 -1.66 2.88 4.96; H19 -1.11 2.50 6.60; O20 -2.16 -1.12 1.02; C21 -3.13 -2.13 1.30; C22 -2.58 -3.38 1.85; H23 -3.27 -3.96 2.46; C24 -1.31 -3.89 1.77; O25 -0.23 -3.40 1.15; C26 -0.95 -5.01 2.74; F27 -0.34 -4.50 3.84; F28 -0.07 -5.90 2.20; F29 -2.03 -5.71 3.16; C30 -4.16 -1.53 2.25; F31 -3.62 -1.12 3.43; F32 -5.15 -2.40 2.56; F33 -4.77 -0.43 1.72; Al(s) -2.00 -0.66 -0.69; Al(s) 1.24 -0.35 -0.86; Al(s) -4.04 -2.73 -0.57; Al(s) 0.16 -2.91 -0.53; F(l) 3.26 0.46 2.32; F(l) -5.30 -4.88 3.65; F(l) -0.93 3.08 2.61"}}, "notes": ["Cu(hfac)(vtms)* is bound differently on the clean face (Cu to 3 Al; O to 1 Al (×2); C to 1 Al), so the two faces' values are of unlike states.", "In RPBE the reactant lies above the free molecule at this structure, so barriers and rates from that state mean little there."], "doubts": ["Some of these results are doubtful; see the notes after them."], "notes_on_the_results": {"doubts": ["Cu(hfac)(vtms)*, with the layer, moves an atom of the slab by about 0.99 Å, so it doesn't simply lie on the face as that was cut.", "On PET-MAD 40 of 112 starts of Cu(hfac)(vtms)* on the clean face broke up, so it may split as it lands. Its state is only the lowest that stayed whole."]}, "run_times": ["a search for a fragment's layers with the learned potential PET-MAD (208 atoms): 3,384 s on 16 vCPUs (AMD EPYC).", "anneals by molecular dynamics, and relaxations with a learned potential, and not DFT (152 atoms): 115 s on one shared H100.", "relaxations with a learned potential, and not DFT (152 atoms): 2 s on one shared H100.", "rev-vdW-DF2 relaxation of a slab in our DFT code, 5 runs (152 atoms): 135 to 250 s each on 16 vCPUs (AMD EPYC).", "rev-vdW-DF2 single point on a slab in our DFT code, with a search for lower electronic states, 2 runs (152 atoms): 69 to 231 s each on 16 vCPUs (AMD EPYC).", "a search for a fragment's poses with the learned potential PET-MAD (143 atoms): 3,573 s on 16 vCPUs (AMD EPYC).", "a search for a step's saddles with the learned potential PET-MAD, 2 runs (143 to 185 atoms): 2,735 to 5,849 s each on 16 vCPUs (AMD EPYC, Intel Xeon).", "a search for a fragment's poses among spectators with the learned potential PET-MAD (185 atoms): 7,971 s on 16 vCPUs (Intel Xeon).", "rev-vdW-DF2 search for a saddle and its ends in our DFT code, with the learned potential PET-MAD choosing the steps (185 atoms): 8,876 s on 16 vCPUs (Intel Xeon).", "a run of our DFT code that needed more memory, 2 runs (152 to 185 atoms): 260 to 354 s each on 16 vCPUs (AMD EPYC, Intel Xeon).", "rev-vdW-DF2 single point on a slab in our DFT code, with a search for lower electronic states, 2 runs (152 to 185 atoms): 236 to 414 s each on 32 vCPUs (AMD EPYC, Intel Xeon).", "r²SCAN+rVV10 single point on a slab in our DFT code, with a search for lower electronic states, 2 runs (152 to 185 atoms): 349 to 362 s each on 16 vCPUs (AMD EPYC).", "optB88-vdW single point on a slab in our DFT code, with a search for lower electronic states, 2 runs (152 to 185 atoms): 121 to 178 s each on 16 vCPUs (AMD EPYC, Intel Xeon).", "RPBE single point on a slab in our DFT code, with a search for lower electronic states, 2 runs (152 to 185 atoms): 83 to 127 s each on 16 vCPUs (AMD EPYC).", "rev-vdW-DF2 force constants of an adsorbate by finite differences in our DFT code, 6 runs (185 atoms): 822 to 3,546 s each on 16 vCPUs (AMD EPYC, Intel Xeon)."]}